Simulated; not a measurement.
{"formula": "Ca2LaBiO6", "space_group": "R-3", "property": "spin–orbit splittings at the band edges", "method": {"name": "r²SCAN with spin–orbit coupling", "program": "dft", "known_error": "In our tests on 11 semiconductors with no atom heavier than tellurium, r²SCAN's split-off energies were typically 5% under the measured ones (in Carrier and Wei, arXiv:cond-mat/0403409), while its gaps are usually too narrow, and its spin splittings have had only one test against measurement (Sakano et al., arXiv:1205.3005)."}, "notes": ["The bands, and so the gap, were made self-consistent with spin–orbit coupling, with no atom moved.", "The crystal has an inversion, which with time reversal keeps every level twofold, so no band's spins are split.", "Coordinates of k are in the reciprocal axes of the conventional cell.", "The remaining notes are on the crystal's structure and ground state.", "The gap in r²SCAN is typically 20 to 30% too narrow, by our tests."], "values": {"r²SCAN_gap_without_the_coupling_eV": 2.88, "r²SCAN_gap_with_the_coupling_eV": 2.9, "valence_top_at": "zone-boundary point k = (0.5, 0, 0.5)", "conduction_bottom_at": "zone-boundary point k = (0, 0.5, 1)", "valence_spin_splitting_meV": 0, "valence_spin_splitting_coefficient_α_eV_Å": 0, "conduction_spin_splitting_meV": 0, "conduction_spin_splitting_coefficient_α_eV_Å": 0}, "structure": {"cell": {"a": 6.012, "c": 14.76}, "sites": [["Ca", "6c", 0, 0, 0.2837], ["La", "3a", 0, 0, 0], ["Bi", "3b", 0, 0, 0.5], ["O", "18f", 0.0223, 0.2892, 0.5874]], "relaxed_in": "r²SCAN", "starting_structure": "a calculated one from the Alexandria database"}, "ground_state": {"method": "r²SCAN", "program": "dft", "energy_above_hull_meV_per_atom": 71, "magnetic_order": "none"}, "notes_on_the_results": {"notes": ["Without the coupling, the valence edge at the zone-boundary point k = (0.5, 0, 0.5) has three levels within 156 meV. With it, the second pair of levels there lies 97 meV lower than the first, and the third 206 meV lower. The closest fit to one threefold level has a split-off energy of 117 meV. That doesn't count as a value, since without the coupling another level lies only 251 meV beyond them, and may be among those pairs.", "Without the coupling, the conduction edge isn't a threefold level that lies clear of the other bands, so it gets no split-off energy.", "The remaining notes are on the crystal's structure and ground state.", "The crystal lies 71 meV per atom above another structure of this formula, one from our own calculations in space group P2_1."]}, "run_times": {"this_property": ["r²SCAN+SOC single point with band energies (10 atoms, 4×4×4 k-mesh, with a search for the band edges over many further k-points): 10 s on 16 vCPUs (AMD EPYC)."]}}